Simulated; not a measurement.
{"formula": "HfO2", "space_group": "Pca2_1", "property": "point defect", "of": {"defect": "Au on Hf's site"}, "method": {"name": "HSE06 supercell at one k-point, with the atoms relaxed from where r²SCAN left them after a search in PBEsol, and corrected for its size", "program": "VASP 6.6.1, with our DFT code for the band gap and the permittivities, and pydefect 0.10.1 for the correction", "known_error": "Twelve levels of V to Ni in five semiconductors, none an oxide or halide, lay 0.2 eV too near the valence band on average and up to 0.75; those tests had no relaxation in the hybrid and no 4d or 5d guest. This method failed a later check on impurities of many sorts, though it would have passed without the cases in Ge. It missed 11 of 52 measured levels, and we allowed at most a fifth. With each missed one put at a band edge, it was off by 17% of the gap on average, and a guess of mid-gap by 24%. That leaves out 54 more, which it hadn't settled or hadn't been run for. Of the 33 in hosts other than Ge it missed 2, and was off by 9%, against that guess's 24%."}, "notes": ["Charges from +1 to −3 were calculated, in a supercell of 96 atoms whose images lie 10.5 Å apart. There, at one mean-value k-point, away from Γ, VASP relaxed 46 defect structures with PBEsol, and then, with r²SCAN, the best at each charge that the defect held. A relaxation stops, often at its first step in the second functional, once it is predicted to gain under 4 meV more in the first or 8 meV in the second, and that gain is counted. One that runs out of steps may have up to 50 meV left. The size correction (after Kumagai and Oba) uses a static permittivity of 19 to 24 by axis.", "VASP then relaxed the perfect cell and five of the defect's structures in HSE06, on the same lattice. The perfect cell's atoms moved by up to 0.01 Å, which gained 0.02 eV, and the defect's structures were given the same moves beforehand. The valence-band top is the perfect cell's highest level, moved by r²SCAN's step from its k-point to the true top, and the gap of 6.1 eV is HSE06's by our DFT code. These values leave out spin–orbit coupling, which narrows the ground state's gap by 0.05 eV.", "Each charge's spin was chosen at a k-point that splits degenerate levels, and in PBEsol unless another came close there, so a higher one may be the true one. Only the nearest neighbours are listed, so longer bonds may be left out.", "Spin–orbit coupling is left out, though it is strong in the 5d shell of Au, so any level or spin that involves that shell is less sure.", "The remaining notes are on the crystal's structure and ground state.", "The gap in r²SCAN is typically 20 to 30% too narrow, by our tests."], "caution": "Some of these results are doubtful; see the notes after them.", "values": {"stable_charges": null, "transition_levels": null}, "structure": {"cell": {"a": 5.247, "b": 5.031, "c": 5.06}, "sites": [["Hf", "4a", 0.0325, 0.233, 0], ["O", "4a", 0.133, 0.43, 0.3602], ["O", "4a", 0.2321, 0.9611, 0.7499]], "relaxed_in": "r²SCAN", "starting_structure": "a calculated one from the Materials Project"}, "ground_state": {"method": "r²SCAN", "program": "our DFT code", "energy_above_hull_meV_per_atom": 20, "magnetic_order": "none"}, "notes_on_the_results": {"notes": ["The defect's levels aren't settled, since at a charge of +1 a run didn't finish or didn't settle. The study goes on without counting those runs of the defect, so none of the numbers below is settled.", "As the Fermi level rises through the gap, the defect's charge goes from +1 to 0, then −1, then −2, then −3. (+1/0) lies 1.26 eV above the valence-band top and 4.83 eV below the conduction-band bottom. (0/−1) lies 1.52 eV above the valence-band top and 4.57 eV below the conduction-band bottom. (−1/−2) lies 2.93 eV above the valence-band top and 3.15 eV below the conduction-band bottom. (−2/−3) lies 3.48 eV above the valence-band top and 2.60 eV below the conduction-band bottom.", "Counting from the valence-band top, the study from r²SCAN's energies, in the same gap, has (+1/0) at 1.34 eV; (0/−1) at 1.67 eV; (−1/−2) at 3.00 eV; (−2/−3) at 3.47 eV.", "At a charge of −1, it has 4 O at 1.99 to 2.06 Å, where Hf had 7 O at 2.03 to 2.25 Å (of which 3 O are now 2.57 to 2.80 Å away), and lies 0.3 Å off the site, and one O atom has moved 0.8 Å away from the defect's site. At a charge of −2, with one unpaired electron and 57% of the atoms' spin on one Au, it has 4 O at 2.08 to 2.24 Å, where Hf had 7 O at 2.03 to 2.25 Å (of which 3 O are now 2.56 to 2.77 Å away), and lies 0.3 Å off the site, and one O atom has moved 0.8 Å away from the defect's site. At a charge of 0, with one unpaired electron and 76% of the atoms' spin on one O and one Au, it has 5 O at 2.00 to 2.21 Å, where Hf had 7 O at 2.03 to 2.25 Å (of which 2 O are now 2.57 to 2.77 Å away), and lies 0.3 Å off the site. At a charge of −3, it has 3 O at 2.07 to 2.25 Å, where Hf had 7 O at 2.03 to 2.25 Å (of which 4 O are now 2.64 to 3.48 Å away), and lies 1.0 Å off the site, and one O atom has moved 0.8 Å away from the defect's site. At a charge of +1, it has 6 O at 1.98 to 2.05 Å, where Hf had 7 O at 2.03 to 2.25 Å (of which 1 O is now 2.94 Å away), and lies 0.3 Å off the site.", "The defect's own relaxation in HSE06 gained 0.07 eV at +1, 0.03 eV at 0, 0.02 eV at −1, 0.02 eV at −2 and 0.02 eV at −3.", "At a charge of −1 the defect can capture an electron from the conduction-band bottom, which frees 3.15 eV. Its luminescence isn't settled, since its levels aren't, so these numbers are only for information. The atoms then move, by 2.3 amu^½ Å in mass-weighted distance, and give 1.39 eV to phonons, so the emission peaks at 1.76 eV. Of that relaxation, 0.33 eV is the correction for the cell's size, mostly for the ions' polarisation beyond it. The motion and its forces are only those within the cell. By the forces that set off that motion, the phonons' mean energy is 74 meV, and so the Huang–Rhys factor is 19. That makes the band 0.75 eV wide at half its height in the cold, and 0.80 eV at 300 K. The two states' parabolas cross 0.56 eV up, which is the classical barrier to capture without light. Any error in HSE06's gap passes into these energies.", "At a charge of +1 at least one starting structure didn't settle, or rearranged the whole cell, and is left out. Where Au has a partly filled d or f shell, its levels are less sure, since its starting structures and spins come from semilocal functionals, and a hybrid too can misplace such a shell.", "No functional gave this defect settled charges or levels, so there are none to compare. The defect wasn't calculated in DD-RSH-CAM.", "Across a series of dopants on Hf's site in this crystal, r²SCAN, HSE06 and DD-RSH-CAM mostly agree on the trend of the levels that all three give as values. Among 10 dopants, 29 pairs of those levels have the same charges and lie at least 5% of the gap apart in some functional, and all three put 26 of these pairs in the same order. That leaves out any level that one of them doesn't settle, on which they may agree less. On whether a dopant can turn positive, negative, both or neither anywhere in the gap, they agree for 10 of the 10 whose stable charges all three give.", "The remaining notes are on the crystal's structure and ground state.", "The crystal lies 20 meV per atom above another structure of this formula, a measured one (COD 1528988) in space group P2_1/c."]}, "run_times": {"this_property": ["Our DFT code, r²SCAN single point (12 atoms, 96 k-points): 13 s on 4 vCPUs (AMD EPYC).", "Our DFT code, HSE06 single point with band energies (12 atoms, 36 k-points, bands at 10 k-points): 60 s on 16 vCPUs (AMD EPYC).", "Our DFT code, r²SCAN single point with band energies (12 atoms, 128 k-points, bands at 4 k-points): 17 s on 4 vCPUs (AMD EPYC).", "Our DFT code, r²SCAN DFPT Γ-point phonons, permittivity and Born charges with their ground state (12 atoms, 96 k-points, further k-points of its own for the field's response): 32 s on 16 vCPUs (AMD EPYC).", "pydefect, finite-size charge corrections, 51 runs: 2 to 4 s each on 4 vCPUs, summing to 1.9 min.", "Its runs, timed or not, include those on the perfect crystal, and the semilocal search for the defect's structures."]}}